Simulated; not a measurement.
{"formula": "Rb3La3NpS8", "space_group": "R-3m", "property": "relaxed structure and formation energy", "method": {"name": "r²SCAN+rVV10", "program": "dft", "known_error": "On compounds of Pa to Cm in our tests, with or without rVV10, it missed over 50 measured formation enthalpies by 0.07 to 0.08 eV per atom and 147 volumes by 2.2% on average."}, "notes": ["A learned potential took the relaxation's first steps, and DFT finished it. No distortion of lower symmetry was looked for, except any that an order of spins or orbitals brings, so the crystal may be unstable against one.", "The values with spin–orbit coupling rest on a further run, with no atom moved and the spins started along c. All the others leave it out. With Pa to Cm we haven't tested the coupling's effect on the formation energy against measurement, and it can differ much between functionals and between programs.", "The hull is built from a list of measured and predicted phases of these elements, in the same method. Most of those were relaxed by a learned potential and then loosely by DFT, which in a few left the potential's cell as it was.", "In our tests the cohesive energies of Th to Cm missed by up to 1 eV per atom.", "A label such as S1 counts that element's sites, in the structure's order.", "The formation energy is relative to bcc Rb, double hcp La, α-Np and orthorhombic S₈.", "Our list of phases has no other structure of this formula, so none was compared.", "A partly filled 5f shell has several states in r²SCAN, and a calculation can end in one that is up to 0.1 eV per atom above the lowest, with another gap and another ranking of the magnetic orders.", "The moments on neptunium are the spins alone, without the orbital moment, which opposes the spin and is usually as large or larger. The real moments on neptunium, and their order, may be quite different, or they may vanish.", "Neptunium has no stable isotope, so this crystal is radioactive.", "r²SCAN+rVV10 can choose the wrong magnetic order, or give one to a crystal that really has none."], "values": {"formation_energy_eV_per_atom": -2.097, "energy_above_hull_meV_per_atom": 42, "cohesive_energy_eV_per_atom": 5.08, "band_gap_eV": 1.12, "gap_is_direct": true, "least_direct_gap_eV": 1.12, "density_g_per_cm3": 4.07, "volume_Å3_per_atom": 31.72, "magnetic_order": "antiferromagnetic", "kind_of_order_is_decided_in_this_method": true, "net_moment_μB_per_formula_unit": 0.0, "formation_energy_with_spin_orbit_eV_per_atom": -2.11, "band_gap_with_spin_orbit_eV": 1.31, "dimensions_of_bonding": 3, "is_polar": false, "nearest_neighbours_Å": {"Np–S": 2.73, "La–S": 2.88, "Rb–S": 3.36}, "neighbours": {"Rb": "6 S at 3.36 Å [RbS₆ octahedron, angles 73 to 107°]", "La": "6 S (2 at 2.88 and 4 at 2.91 Å) [LaS₆ octahedron, angles 80 to 100°]", "Np": "6 S at 2.73 Å [NpS₆ octahedron, angles 86 to 94°]", "S1": "3 La at 2.88 Å and 3 Rb at 3.36 Å", "S2": "1 Np at 2.73 Å, 2 La at 2.91 Å and 2 Rb at 3.36 Å"}, "lowest_mixture_of_other_formulas": [{"formula": "RbLaS2", "space_group": "R-3m", "share_of_atoms": 0.533, "formation_energy_eV_per_atom": -2.191, "structure_is_from": "the Materials Project"}, {"formula": "La2NpS5", "space_group": "Pnma", "share_of_atoms": 0.267, "formation_energy_eV_per_atom": -2.344, "structure_is_by_analogy": true}, {"formula": "Rb2NpS3", "space_group": "C2/m", "share_of_atoms": 0.2, "formation_energy_eV_per_atom": -1.73, "structure_is_from": "Alexandria"}], "energy_above_that_mixture_meV_per_atom": 42}, "structure": {"cell": {"a": 8.448, "c": 23.091}, "sites": [["Rb", "9d", 0.5, 0, 0.5], ["La", "9e", 0.5, 0, 0], ["Np", "3a", 0, 0, 0], ["S", "6c", 0, 0, 0.2667], ["S", "18h", 0.1569, 0.8431, 0.0636]], "relaxed_in": "r²SCAN+rVV10", "before_relaxation": {"source": "a calculated one from the Alexandria database", "space_group": "R-3m", "cell": {"a": 8.517, "c": 23.335}, "sites": [["Rb", "9d", 0.5, 0, 0.5], ["La", "9e", 0.5, 0, 0], ["Np", "3a", 0, 0, 0], ["S", "6c", 0, 0, 0.2678], ["S", "18h", 0.1569, 0.8431, 0.0619]]}}, "notes_on_the_results": {"notes": ["Through its 6 S, La shares edges with 4 La and 2 Np. Through its 6 S, Np shares edges with 6 La. That count leaves out Rb.", "The spins lie 8.4 Å or more apart and hardly couple, so they would be paramagnetic at all but the lowest temperatures.", "Its gap is called direct or indirect in the zone of the magnetic cell, which is twice as large as the crystal's primitive cell and folds its bands. r²SCAN puts the filled 5f levels of neptunium too high and the empty ones too low, so the real gap may be much wider than r²SCAN's."]}, "run_times": {"relaxation_and_ground_state": ["The learned potential PET-OMat, first guess at the structure, which DFT may not use (15 atoms): 8 s on 4 vCPUs (Intel Xeon).", "r²SCAN+rVV10 single point, 4 runs (15 atoms): from 22 s (16 k-points, light settings) to 2.1 min (25 k-points, spin-polarised) on 4 vCPUs (Intel Xeon), summing to 4.2 min.", "r²SCAN+rVV10 single point, 5 runs (spin-polarised): from 36 s (30 atoms, 8 k-points, light settings) to 3.6 min (30 atoms, 54 k-points) on 16 vCPUs (Intel Xeon), summing to 6.5 min.", "r²SCAN+rVV10 relaxation (15 atoms, 25 k-points, spin-polarised, 6 steps): 2.8 min on 16 vCPUs (Intel Xeon).", "r²SCAN+rVV10 single point with band energies, 3 runs (30 atoms, spin-polarised): from 52 s (8 k-points, bands at 12 k-points) to 3.9 min (54 k-points, bands at 51 k-points) on 16 vCPUs, summing to 6.4 min.", "r²SCAN+rVV10+SOC single point with band energies, 2 runs (30 atoms, 8 k-points): 12 min (bands at 12 k-points) and 80 min (with a search for the band edges over many further k-points) on 16 vCPUs.", "Together these used 29 vCPU-hours."]}}